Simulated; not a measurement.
{"material": "amorphous SiO₂/largely crystalline HfO₂ with an oxide layer of 50% Ag and 50% Mg", "family": "dipole layers between amorphous silica and largely crystalline hafnia", "design": {"dopant": "Mg", "codopant": "Ag", "share": 50}, "added_cations_1e14_per_cm2": {"Ag": 3.63, "Mg": 3.63}, "method": "Learned potentials made this structure. NEP89 quenched the two films, and PET-MAD relaxed them, and then, with every mass set to 25 u, melted the middle of the stack at 5000 K, held it at 3200 K for 4.5 ps, cooled it to 1400 K in 9 ps and then to 100 K, and relaxed it. r²SCAN at 500 eV (PAW, Γ point, dipole correction) then relaxed it for up to 12 steps, towards 0.12 eV/Å. Atoms tagged 0 stayed where the potentials put them, and those tagged 2 moved as one body. The undoped stacks' and crystalline oxides' values were calculated beforehand in the DFT code, with the same PAW files. A threshold shift is the vacuum step of a blank, which is the same stack with a layer of HfO₂, less this stack's.", "check_against_measurements": "This method missed its check: for six elements, differences between mean shifts were 0.32 V off, where 0.25 was allowed and predicting no change gives 0.44. That supports a large change's direction, and not its size. The other quantities are unchecked. No measured shift was compared for Ag.", "limits": "There is no silicon channel, gate metal or fixed charge, and the layer was put at the interface by hand. The potentials have no explicit long-range electrostatics. PET-MAD's energies favour large dipoles more than r²SCAN's do, so it probably exaggerates differences between layers. The slab's free faces can set its gap. The melt's height is fixed by an assumed volume for each oxide, which the added thickness mostly repeats.", "note": "This is one small glass. Its step scatters from glass to glass by 0.6 to 1.2 V, depending on the layer, so only the mean of many is a prediction. A state's shares are as the DFT code divides it among the atoms, and another division would give other shares.", "zero_of_the_shifts": "The blank only adds HfO₂ to HfO₂, which should shift nothing, yet its vacuum step lies 0.26 ± 0.05 V from that of the stack with no layer, for an unknown cause. So the zero of these shifts is unsure by about that much, and those from the blank were mostly more negative than the measured ones.", "threshold_shift_of_all_cells_V": {"mean": -0.776, "standard_error": 0.081, "cells": 123, "mean_from_the_stack_with_no_layer": -0.506}, "r2SCAN": {"vacuum_step_hafnia_less_silica_eV": -1.073, "slab_gap_eV": 2.752, "highest_filled_state_shares": {"O": 0.42, "Si": 0.01, "Hf": 0.02, "Ag": 0.55, "Mg": 0.0}, "lowest_empty_state_shares": {"O": 0.47, "Si": 0.06, "Hf": 0.03, "Ag": 0.41, "Mg": 0.02}, "threshold_shift_V": -0.498, "largest_force_left_eV_per_angstrom": 0.112, "dopants": {"Ag": {"effective_coordination_number": 2.69, "oxygen_bond_angstrom": 2.26, "share_of_its_oxygens_on_Si": 0.67, "share_of_its_oxygens_on_Hf": 0.33}, "Mg": {"effective_coordination_number": 4.15, "oxygen_bond_angstrom": 2.007, "share_of_its_oxygens_on_Si": 0.62, "share_of_its_oxygens_on_Hf": 0.75}}, "Si_O_Si_bridges": 39, "oxygens_on_one_Si": 18, "O_O_bonds": 0}, "structure_from_the_learned_potentials": {"cell_angstrom": [10.5, 10.5, 28.0], "elements": "O Si Si O O Si Si O O Si O O O O O O Si Si O O O O O Si O O O O O Si O O Si Si Si O O O O O Si O Si O O Si O Si O O O O O O Si Si Si O Si O Si O O O O O Si Si Si O O O O O O O Hf O O Hf Hf O Hf O Hf O O Hf O O O Hf O O Hf O Hf O O Hf O O O O Hf O O O Hf Hf O O O Hf O Hf O Hf O O O Hf O Hf O Hf O O O Hf O O Hf O O Hf O Hf O O O Hf O O Ag Ag Mg O O O Mg O Ag Mg O Ag Mg O", "tags": "01110110100100100000110011110000010110001101001101000110001101001101100012212112121121211212222111121122221221122221211121122112121112212211212211111111111111", "positions_angstrom": [[3.617, 1.126, 7.203], [5.92, 1.977, 15.585], [5.119, 1.051, 12.978], [8.232, 1.082, 10.085], [2.63, 7.328, 5.376], [7.689, 7.018, 11.423], [1.549, 1.161, 10.567], [6.095, 4.151, 5.613], [8.054, 5.691, 12.266], [1.507, 3.139, 5.999], [9.418, 0.23, 5.83], [1.252, 7.772, 9.635], [2.141, 4.634, 5.76], [0.182, 6.115, 5.822], [6.251, 2.87, 9.954], [10.441, 2.784, 5.667], [6.279, 2.517, 5.803], [1.749, 6.162, 6.152], [7.219, 9.412, 6.682], [8.988, 1.961, 7.753], [2.022, 10.256, 11.317], [6.498, 1.393, 17.013], [2.459, 2.173, 5.102], [8.832, 9.543, 6.783], [6.393, 1.15, 11.96], [4.089, 8.568, 10.619], [7.153, 7.984, 12.629], [2.693, 8.087, 12.836], [9.32, 8.074, 6.386], [2.61, 7.685, 8.472], [4.846, 8.746, 6.143], [6.202, 2.205, 7.402], [6.778, 5.261, 6.604], [0.04, 7.963, 15.768], [9.443, 6.507, 6.758], [8.263, 3.01, 11.824], [3.428, 8.006, 16.229], [1.699, 2.822, 7.594], [9.465, 6.393, 8.39], [7.808, 2.2, 5.352], [3.234, 9.263, 11.87], [6.255, 6.775, 10.575], [3.26, 8.761, 5.919], [0.192, 5.436, 10.596], [5.09, 1.649, 5.087], [9.194, 1.832, 6.128], [2.841, 1.622, 9.685], [4.649, 6.939, 16.488], [9.324, 9.931, 8.281], [9.092, 7.558, 10.659], [3.969, 6.852, 8.785], [2.619, 8.9, 7.397], [6.53, 4.688, 8.103], [7.262, 2.784, 15.033], [7.256, 2.052, 10.945], [3.077, 2.262, 8.23], [6.088, 8.315, 7.049], [6.265, 6.781, 6.559], [10.351, 6.777, 9.745], [0.335, 0.929, 9.528], [3.602, 1.123, 5.572], [1.001, 2.313, 11.535], [8.343, 5.433, 6.259], [1.749, 6.509, 7.76], [9.203, 7.671, 16.649], [9.785, 4.675, 16.723], [5.746, 3.326, 8.48], [9.346, 0.897, 8.941], [5.097, 7.599, 9.775], [5.972, 8.356, 8.682], [3.092, 10.142, 5.069], [4.138, 3.494, 8.33], [4.257, 2.9, 18.606], [0.294, 7.949, 20.907], [0.343, 9.7, 22.862], [1.419, 0.726, 17.326], [1.709, 9.699, 21.387], [4.554, 2.866, 15.794], [5.666, 0.795, 14.503], [6.958, 2.692, 21.406], [10.444, 7.912, 18.822], [5.546, 0.947, 20.917], [2.676, 2.437, 17.299], [6.731, 2.693, 19.299], [9.55, 4.443, 22.498], [4.748, 6.446, 14.919], [8.402, 9.696, 22.927], [5.514, 4.491, 18.74], [9.356, 6.137, 18.79], [8.069, 4.442, 21.119], [4.287, 10.197, 12.645], [6.958, 6.193, 21.405], [3.144, 9.697, 22.922], [8.404, 6.196, 22.927], [1.709, 2.698, 21.384], [1.556, 9.549, 19.31], [2.701, 9.447, 17.635], [6.157, 7.542, 16.839], [1.337, 6.229, 19.255], [6.961, 9.694, 21.401], [6.653, 6.227, 19.29], [9.587, 2.513, 18.402], [5.588, 2.692, 22.878], [5.542, 4.442, 20.919], [1.708, 6.199, 21.387], [2.824, 7.949, 21.103], [4.424, 5.79, 17.604], [8.072, 7.944, 21.114], [9.548, 7.945, 22.497], [0.382, 4.506, 18.638], [6.935, 4.411, 17.357], [5.544, 7.938, 20.919], [8.402, 2.692, 22.931], [9.55, 0.946, 22.496], [5.588, 6.19, 22.878], [7.969, 4.016, 13.626], [0.292, 4.447, 20.906], [0.078, 0.857, 18.839], [1.568, 2.548, 15.461], [4.256, 2.392, 12.916], [0.345, 2.698, 22.863], [0.885, 4.481, 15.216], [1.796, 4.327, 17.174], [4.291, 4.446, 22.499], [5.587, 9.694, 22.868], [8.251, 5.913, 17.083], [0.978, 8.405, 17.062], [2.826, 0.946, 21.101], [1.547, 2.674, 19.172], [4.291, 7.945, 22.499], [5.986, 4.714, 13.384], [4.068, 8.534, 18.7], [5.472, 1.138, 18.777], [2.822, 4.451, 21.103], [0.344, 6.196, 22.864], [5.893, 8.075, 18.842], [0.297, 0.952, 20.905], [4.292, 0.945, 22.498], [3.906, 0.591, 17.602], [9.5, 9.69, 18.812], [8.075, 0.945, 21.111], [6.496, 6.535, 13.903], [3.145, 2.697, 22.914], [3.145, 6.199, 22.919], [10.113, 8.477, 12.584], [2.092, 2.028, 13.412], [10.23, 3.79, 11.662], [2.515, 5.01, 14.133], [10.012, 4.059, 13.718], [7.894, 5.761, 14.995], [4.242, 3.986, 14.099], [10.408, 9.107, 14.647], [0.527, 0.6, 15.093], [2.722, 7.028, 14.524], [6.587, 9.872, 19.23], [1.597, 6.266, 12.074], [7.893, 2.722, 17.579], [0.781, 6.659, 15.132]]}, "structure_after_r2SCAN": {"cell_angstrom": [10.5, 10.5, 28.0], "elements": "O Si Si O O Si Si O O Si O O O O O O Si Si O O O O O Si O O O O O Si O O Si Si Si O O O O O Si O Si O O Si O Si O O O O O O Si Si Si O Si O Si O O O O O Si Si Si O O O O O O O Hf O O Hf Hf O Hf O Hf O O Hf O O O Hf O O Hf O Hf O O Hf O O O O Hf O O O Hf Hf O O O Hf O Hf O Hf O O O Hf O Hf O Hf O O O Hf O O Hf O O Hf O Hf O O O Hf O O Ag Ag Mg O O O Mg O Ag Mg O Ag Mg O", "tags": "01110110100100100000110011110000010110001101001101000110001101001101100012212112121121211212222111121122221221122221211121122112121112212211212211111111111111", "positions_angstrom": [[3.617, 1.126, 7.203], [5.977, 2.299, 15.461], [5.187, 1.268, 12.926], [8.318, 1.157, 10.126], [2.63, 7.328, 5.376], [7.736, 7.259, 11.325], [1.539, 1.222, 10.537], [6.095, 4.151, 5.613], [8.14, 5.97, 12.191], [1.507, 3.139, 5.999], [9.418, 0.23, 5.83], [1.273, 7.847, 9.59], [2.141, 4.634, 5.76], [0.182, 6.115, 5.822], [6.272, 2.882, 9.944], [10.441, 2.784, 5.667], [6.279, 2.517, 5.803], [1.749, 6.162, 6.152], [7.219, 9.412, 6.682], [8.988, 1.961, 7.753], [1.999, 10.333, 11.291], [6.628, 1.815, 16.887], [2.459, 2.173, 5.102], [8.832, 9.543, 6.783], [6.529, 1.283, 12.006], [4.09, 8.693, 10.551], [7.258, 8.293, 12.488], [2.786, 8.282, 12.784], [9.32, 8.074, 6.386], [2.61, 7.685, 8.472], [4.846, 8.746, 6.143], [6.202, 2.205, 7.402], [6.778, 5.261, 6.604], [0.172, 8.391, 15.593], [9.443, 6.507, 6.758], [8.305, 3.235, 11.735], [3.569, 8.471, 16.079], [1.699, 2.822, 7.594], [9.465, 6.393, 8.39], [7.808, 2.2, 5.352], [3.286, 9.442, 11.809], [6.247, 6.892, 10.616], [3.26, 8.761, 5.919], [0.238, 5.565, 10.582], [5.09, 1.649, 5.087], [9.194, 1.832, 6.128], [2.859, 1.657, 9.693], [4.793, 7.419, 16.36], [9.324, 9.931, 8.281], [9.134, 7.731, 10.532], [3.969, 6.852, 8.785], [2.619, 8.9, 7.397], [6.53, 4.688, 8.103], [7.281, 3.078, 14.829], [7.342, 2.168, 10.942], [3.077, 2.262, 8.23], [6.088, 8.315, 7.049], [6.265, 6.781, 6.559], [10.368, 6.868, 9.704], [0.373, 0.938, 9.468], [3.602, 1.123, 5.572], [0.974, 2.39, 11.471], [8.343, 5.433, 6.259], [1.749, 6.509, 7.76], [9.318, 8.109, 16.443], [9.916, 5.117, 16.606], [5.746, 3.326, 8.48], [9.367, 0.904, 8.937], [5.075, 7.648, 9.776], [5.972, 8.356, 8.682], [3.092, 10.142, 5.069], [4.138, 3.494, 8.33], [4.423, 3.396, 18.431], [0.484, 8.452, 20.73], [0.533, 10.203, 22.684], [1.568, 1.192, 17.142], [1.899, 10.202, 21.209], [4.63, 3.221, 15.656], [5.644, 1.036, 14.487], [7.147, 3.195, 21.228], [10.62, 8.395, 18.659], [5.736, 1.45, 20.739], [2.837, 2.899, 17.111], [6.887, 3.175, 19.134], [9.739, 4.946, 22.32], [4.85, 6.835, 14.827], [8.591, 10.199, 22.75], [5.68, 4.974, 18.585], [9.544, 6.625, 18.637], [8.259, 4.945, 20.941], [4.316, 10.457, 12.516], [7.147, 6.696, 21.228], [3.334, 10.2, 22.744], [8.593, 6.699, 22.75], [1.898, 3.201, 21.207], [1.739, 10.034, 19.13], [2.851, 9.93, 17.446], [6.31, 8.015, 16.659], [1.533, 6.722, 19.071], [7.151, 10.197, 21.223], [6.868, 6.72, 19.083], [9.735, 2.959, 18.236], [5.777, 3.195, 22.7], [5.732, 4.944, 20.741], [1.897, 6.702, 21.209], [3.013, 8.452, 20.925], [4.575, 6.303, 17.51], [8.262, 8.447, 20.936], [9.737, 8.448, 22.319], [0.571, 5.002, 18.47], [7.068, 4.852, 17.175], [5.733, 8.44, 20.741], [8.592, 3.195, 22.753], [9.74, 1.448, 22.318], [5.778, 6.693, 22.7], [8.039, 4.338, 13.5], [0.482, 4.95, 20.728], [0.246, 1.333, 18.67], [1.679, 2.974, 15.302], [4.414, 2.663, 12.811], [0.535, 3.201, 22.685], [0.962, 4.87, 15.083], [1.952, 4.793, 16.989], [4.48, 4.949, 22.322], [5.777, 10.197, 22.691], [8.383, 6.377, 16.966], [1.109, 8.887, 16.871], [3.016, 1.449, 20.923], [1.715, 3.161, 19.005], [4.481, 8.448, 22.322], [6.06, 5.081, 13.304], [4.261, 9.071, 18.514], [5.602, 1.62, 18.635], [3.012, 4.954, 20.926], [0.533, 6.699, 22.686], [6.071, 8.582, 18.669], [0.487, 1.455, 20.728], [4.482, 1.448, 22.32], [4.041, 1.081, 17.458], [9.677, 10.162, 18.65], [8.264, 1.447, 20.933], [6.601, 6.884, 13.818], [3.335, 3.2, 22.736], [3.335, 6.702, 22.741], [10.26, 8.745, 12.4], [2.254, 2.339, 13.259], [10.289, 3.92, 11.597], [2.622, 5.353, 13.995], [10.084, 4.332, 13.618], [8.013, 6.102, 14.877], [4.34, 4.309, 13.942], [10.555, 9.498, 14.434], [0.612, 0.999, 14.935], [2.85, 7.341, 14.466], [6.768, 10.367, 19.062], [1.668, 6.402, 12.045], [8.026, 3.165, 17.426], [0.9, 7.05, 15.013]]}, "run_times": ["melt and quench of 2 cells with the learned potential PET-MAD, 64 runs (158 atoms): 2,712 to 5,168 s each on 4 vCPUs (AMD EPYC, Intel Xeon).", "r²SCAN relaxation, 124 runs (158 atoms): 103 to 993 s each on 16 vCPUs (AMD EPYC, Intel Xeon).", "HSE06 single point, 3 runs (158 atoms): 887 to 1,082 s each on 16 vCPUs (Intel Xeon)."]}